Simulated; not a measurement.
{"formula": "In2Ge2O7", "space_group": "C2/m", "property": "refractive index and optical absorption", "method": {"name": "r²SCAN by independent particles, moved to HSE06's gap, without excitons, local fields, phonons or spin–orbit coupling", "program": "dft", "known_error": "In our tests on 54 crystals with direct gaps over 1.2 eV, it missed the refractive index measured below the gap by 3% on average, while Abbe numbers were about a quarter too high, and absorption near the edge was often only half the measured."}, "notes": ["The onsets share the error of HSE06's gap. In our tests on 31 oxides and halides of Zn, Cd, Ga, In, Ge, Sn or Sb, HSE06's gap was nearly always narrower than the measured one, by 0.55 eV on average.", "The remaining notes are on the crystal's structure and ground state.", "The gap in r²SCAN is typically 20 to 30% too narrow, by our tests."], "values": {"refractive_index_at_long_wavelengths": 1.82, "electronic_permittivity": 3.3, "refractive_index_at_589_nm": 1.85, "refractive_index_at_589_nm_by_polarisation": {"at 5° from c": 1.83, "along b": 1.84, "nearly perpendicular to the bc plane": 1.88}, "birefringence_at_long_wavelengths": 0.048, "birefringence_at_589_nm": 0.051, "abbe_number": 36, "onset_of_direct_absorption_at_1_per_μm_eV": 3.97, "onset_above_band_gap_eV": 0.11, "onset_of_direct_absorption_at_10_per_μm_eV": 5.13, "direct_absorption_at_589_nm_per_μm": 0, "efficiency_of_an_ideal_solar_cell_0.5_μm_thick_by_direct_absorption_percent": 0.1}, "structure": {"cell": {"a": 6.7, "b": 8.825, "c": 4.944, "beta": 102.47}, "sites": [["In", "4g", 0, 0.3072, 0], ["Ge", "4i", 0.2338, 0, 0.407], ["O", "2c", 0, 0, 0.5], ["O", "4i", 0.4087, 0, 0.7269], ["O", "8j", 0.2399, 0.1654, 0.2116]], "relaxed_in": "r²SCAN", "starting_structure": "a measured one from the Crystallography Open Database"}, "ground_state": {"method": "r²SCAN", "program": "dft", "energy_above_hull_meV_per_atom": 0, "magnetic_order": "none"}, "notes_on_the_results": {"notes": ["Every transition is moved up by 1.12 eV, which makes the least direct gap 3.87 eV, as in HSE06. That is also its band gap.", "The transition across r²SCAN's least direct gap, at Γ, is allowed: its Kane energy 2|p|²/m is 1.7 eV, as a mean over polarisations.", "Some polarisation reaches 1 per μm at 3.88 eV, and at 4.41 eV all of them do, a spread of 0.53 eV."]}, "run_times": {"this_property": ["HSE06 single point with band energies (11 atoms, 75 k-points, bands at 2 k-points): 47 s on 16 vCPUs (Intel Xeon).", "r²SCAN single point with independent-particle optics, 2 runs (11 atoms, 135 k-points): 7 s (1 k-point for the optics, 18 empty bands) and 3.2 min (32 empty bands) on 4 vCPUs (AMD EPYC).", "Together these used 26 vCPU-minutes."]}}